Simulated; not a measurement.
{"title": "A matched pair for the selective deposition of Ru: Ru(tmm)(CO)₃, with EtOH as the inhibitor, on oxidised Cu and on SiO₂", "precursor": "Ru(tmm)(CO)₃ [tricarbonyl(trimethylenemethane)ruthenium]", "inhibitor": "EtOH [ethanol]", "co-reactant": "H₂ [hydrogen]", "series": ["Selective deposition: Ru(tmm)(CO)₃ [tricarbonyl(trimethylenemethane)ruthenium], after EtOH [ethanol], on two surfaces. The first is each member in turn, and the second is amorphous SiO₂ with 4.1 OH per nm²", "Selective deposition: Ru(tmm)(CO)₃ [tricarbonyl(trimethylenemethane)ruthenium], after each inhibitor, on two surfaces. The first is Cu₂O(100) with 5.6 bridging OH per nm² (a model of copper's native oxide), and the second is amorphous SiO₂ with 4.1 OH per nm²"], "method": "Plane-wave PAW DFT, on periodic slabs. Learned potentials quenched any glass and proposed the poses and paths, and r²SCAN+rVV10 refined the lowest, so it gives the structures, bond lengths and charges. The other functionals' energies are single points on those structures, with hybrids only where the slab has a gap. A lower pose or path may exist, and only a few sorts of first reaction were searched. On a layer those were up to three sorts at what is left of the surface, and one attack on the inhibitor.", "known_errors": "Such calculations failed our test of whether they predict a measured selectivity. A kinetic rule, which we fixed beforehand, turned their energies into a call of growth on one surface, on the other, or with no selectivity. It was right for 22 of 50 published cases (44%), where always saying “no selectivity” is right for 25. Of the 25 selective cases it got 6 and had 3 backwards, and it called 9 of the other 25 selective. Where all the functionals agreed it was right for 19 of 38. On 24 further cases it got 11, as does that same guess. This tests the slabs, the energies and that rule together, and says nothing of any one energy's accuracy. The simpler comparisons of rates that are given here weren't tested themselves, and neither they nor the methods' agreement should be read as a forecast of whether or where a film grows. Each surface is one small, ideal patch, which is taken to stay as it is. A rate is that of the most reactive site that was found, however scarce, so a face with few such sites can seem as reactive as one with many. Steps, grain boundaries, dirt, later reactions, the precursor's decomposition in the gas and the growth of nuclei are left out, so a ratio of first steps' rates isn't a film's selectivity. This method's transition states missed our check against measurements: r²SCAN+rVV10 put 18 of 19, mostly of small molecules on silicon and metals, lower against the gas than experiments do, and was off by 0.38 eV on average (76% of their mean size, or 3.7 decades in a rate at 250 °C), and rev-vdW-DF2 by 0.30 eV (59%). A second check judged r²SCAN+rVV10's mean errors by pass marks that we fixed beforehand. Its measurements are mostly of small molecules, and its desorptions mostly of weakly bound ones, near 200 K. The 55 free-energy barriers to desorption from metals were 22% off, mostly too high, which passes, but is no better than guessing one value for all (rev-vdW-DF2 was 30% off, mostly too low, and misses). Without Au and Ag r²SCAN+rVV10's error is 32%, which would miss. The 31 on bare oxides and graphite were 18% off, which passes (rev-vdW-DF2 was 29% off, and misses). The 20 prefactors of desorption were 1.5 decades off, mostly too high, which only just passes, but is no better than guessing one value for all. The 16 free-energy barriers to a first reaction on metals were 26% off, mostly too low, which misses (rev-vdW-DF2 was 26% off, mostly too low, and misses). The 14 free-energy barriers to a layer's decomposition on metals were 51% off, mostly too high, which misses, and is no better than guessing one value for all (rev-vdW-DF2 was 50% off, and misses). The worst was four times too high, in a perfect layer that left its fragments no free site, and 3 more layers gave no value. The 10 chances that a precursor reacts at a collision were 4.2 decades off, too high in 8, which misses, and is no better than guessing one value for all (rev-vdW-DF2 was 4.0 decades off, too high in 8, and misses). About half of those references are our estimates from the dose that saturates a face, whereas the calculation is for its best site. The 12 chances that H₂ or CH₄ reacts at a collision with a metal were 1.6 decades off, too high in 12, which passes (rev-vdW-DF2 was 1.0 decades off, too high in 10, and passes). The 43 full layers' densities were 27% off, which misses. On metals the outcome was right for 42 of 43 molecules that react on heating, and 18 of 27 that leave whole, which misses. Another 5 of its slowest cases hadn't ended. No rate was checked for a precursor of Mo, Ru or Hf, on a native oxide, or for any precursor on a layer. The SiO₂ slab isn't in its lowest form. The values here count from the slab as it was prepared, unless they say otherwise.", "definitions": "Energies are electronic ones, in eV, with no zero-point term. A binding energy, a top and a reaction energy count from the surface and the molecule apart, and are negative where they lie lower. A reaction's top is its highest saddle, or what stands in for one, and its products may lie higher still. Its barrier is that top above the whole molecule's bound state, as it's given. No barrier was searched between that state and the gas or a path's start, so the desorption barrier is taken as the binding's size. A reaction's values are those of the site where its path was followed, and its product may lie lower at another. A table of the fastest reaction's rates takes each method's own fastest at each temperature. But on a layer each reaction's way in from the gas was followed too, and gives the top where it's the harder step. A layer's loss counts from the intact layer, with any co-reactant apart. It's that of one of the better-held molecules, so a weaker one may go sooner, and the last ones later. A method that has no value for it is given r²SCAN+rVV10's in the fates. Those and the uptakes are a freshly dosed layer's, before any co-reactant. A star marks what is bound to the surface, and ·H a molecule or ligand that has taken up a hydrogen.", "rates": {"about": "Rates are by transition-state theory, from each named method's energies on r²SCAN+rVV10's structures, with a value for each temperature. The spread is the range of the methods' logarithms. rev-vdW-DF2 and optB88-vdW are close kin, so their agreement shows little. Gases are ideal, with their translation, rigid rotation, symmetry number and spin. Calculated vibrations are r²SCAN+rVV10's harmonic ones, of the whole molecule and of the surface's light atoms that it engages. A small imaginary one counts as real, and any under 50 cm⁻¹ is raised to that. Estimated vibrations come from a rule of ours, which turns a gas's rigid motions into soft vibrations and is fitted to calculated ones, so their prefactors are only typical ones. On 919 calculated states, most of them outside that fit, it misses the free energy's thermal part by 12% on average (about 13-fold in a rate at 280 °C), and by far more with bulky ligands, so it's shifted to match a like calculated state where there is one. For a bulky precursor that is bonded or reacting on an insulator's layer, that shift instead comes from fits of ours to how tightly its structure is held, made on about 4,000 calculated states. With each face left out in turn, they miss those states' thermal part by 5% on average (about threefold in a rate at 250 °C). They're less sure in the most crowded states, and at a top that is no saddle. Every site is taken to cover 0.2 nm², to match the calculated one, to ignore its neighbours and to trap each molecule that strikes it while it's empty. Desorption follows from that by detailed balance. “At once” marks a constant over kT/h, about 10¹³ s⁻¹, where this theory fails and no spread is given. A reaction's rate is how fast an unreacted site is converted for good, if that were its only reaction. A product can fall back until its by-product leaves, or until a further step uses it up, which is assumed to take a second. Only the time that a site spends unreacted is counted, so a rate can exceed that step's. A layer's group that leaves as a molecule counts as lost only once it's in the gas. The rate includes the wait for a molecule, so it can't exceed the collisions, and methods that all reach that limit may still differ on the barrier. Tunnelling, other conformers and a weakly bound molecule's free gliding are left out, so the spread isn't the whole error. These are single steps on an ideal face, and not rates of growth.", "celsius": [150, 250, 350], "pressures_Pa": {"precursor": 10, "inhibitor": 100, "co-reactant": 100}}, "surfaces": {"oxidised Cu": {"is": "Cu₂O(100) with 5.6 bridging OH per nm² (a model of copper's native oxide)", "note": "A real native oxide is disordered, can have Cu(II) at its top, and has the metal beneath it. This slab has none of those, and no Cu that lacks a bond.", "slab's_band_edges_from_the_vacuum_eV": {"r²SCAN+rVV10": {"highest_filled": -4.16, "lowest_empty": -3.0}, "HSE06-D3(BJ)": {"highest_filled": -4.9, "lowest_empty": -2.51}}}, "SiO₂": {"is": "amorphous SiO₂ with 4.1 OH per nm²", "note": "This is one patch of 1.5 nm² of one glass, whose sites differ from each other and from other patches'. It has strained small rings, and hollows about 5 Å deep.", "its_form_here": "These are the values of another form of the surface, 0.02 eV below the prepared one in r²SCAN+rVV10, to which it relaxed once a molecule was taken off.", "slab's_band_edges_from_the_vacuum_eV": {"r²SCAN+rVV10": {"highest_filled": -7.92, "lowest_empty": -1.73}, "HSE06-D3(BJ)": {"highest_filled": -8.86, "lowest_empty": -1.55}}}}, "precursor_on_the_clean_surfaces": {"SiO₂": {"cell": "1.45 nm², 101 atoms before the gas, 1×1 k-points and 540 eV", "whole_molecule": {"held_by": "1 hydrogen bond between its O and the face's H", "shortest_distances_Å": {"its O to the face's H": 2.04}, "bader_charge_of_the_bound_molecule_e": 0.04, "binding_energy_eV": {"r²SCAN+rVV10": -0.86, "rev-vdW-DF2": -0.73, "optB88-vdW": -1.06, "HSE06-D3(BJ)": -0.93, "ωB97M-V": -0.89, "spread": "0.33 eV (38%)"}, "vibrations": "calculated", "desorption": {"log10_prefactor_per_second_at_250_C": 17.6, "log10_rate_constant_per_second": {"r²SCAN+rVV10": [8.8, 10.5, 11.6], "rev-vdW-DF2": [10.3, 11.7, 12.7], "optB88-vdW": [6.3, 8.5, 9.9], "HSE06-D3(BJ)": [7.9, 9.8, 11.0], "ωB97M-V": [8.4, 10.2, 11.4], "spread": [4.0, 3.2, 2.8]}}}, "fastest_reaction_by_r²SCAN+rVV10_at_250_C": {"equation": "O–H* + Ru(tmm)(CO)₃ → O–Ru(CO)₃(tmm·H)*", "doubts": ["Some of these results are doubtful; see the notes after them."], "sort": "addition of the face's O–H to its tmm ligand and its Ru", "lengths_at_its_top_Å": {"O–H, parting": 1.51, "H–C, forming": 1.3, "Ru–O, forming": 3.41}, "bader_charge_of_the_gas's_atoms_at_its_end_e": 0.73, "vibrations": "calculated", "log10_prefactor_per_second_at_250_C": 12.0, "notes_on_the_results": {"doubts": ["By r²SCAN+rVV10 at 250 °C its product mostly falls back, so its rate rests on the assumed further step, and would be higher if that is quicker.", "Its reaction energy is that of a lower form of the product, to which no way was calculated."]}}, "other_reactions": [{"equation": "Ru(tmm)(CO)₃ → Ru(tmm)(CO)₂* + CO", "doubts": ["Some of these results are doubtful; see the notes after them."], "r²SCAN+rVV10": {"reaction_energy_with_the_by_product_in_the_gas_eV": 0.93}, "notes_on_the_results": {"doubts": ["Its saddle is very loose, or another motion's."]}}]}}, "inhibitor_on_the_clean_surfaces": {"oxidised Cu": {"cell": "1.43 nm², 120 atoms before the gas, 1×1 k-points and 540 eV", "whole_molecule": {"held_by": "1 hydrogen bond between its O and the face's H and 1 hydrogen bond between its H and the face's O", "shortest_distances_Å": {"its O to the face's H": 1.78, "its H to the face's O": 1.92}, "bader_charge_of_the_bound_molecule_e": -0.01, "binding_energy_eV": {"r²SCAN+rVV10": -0.78, "rev-vdW-DF2": -0.67, "optB88-vdW": -0.76, "HSE06-D3(BJ)": -0.74, "spread": "0.11 eV (14%)"}, "vibrations": "calculated", "desorption": {"log10_prefactor_per_second_at_250_C": 16.6, "log10_rate_constant_per_second": {"r²SCAN+rVV10": [8.6, 10.1, 11.1], "rev-vdW-DF2": [9.8, 11.1, 12.0], "optB88-vdW": [8.7, 10.2, 11.2], "HSE06-D3(BJ)": [8.9, 10.4, 11.4], "spread": [1.2, 1.0, 0.9]}}}, "fastest_reaction_by_r²SCAN+rVV10_at_250_C": {"equation": "OH* + EtOH → OEt* + H₂O", "doubts": ["Some of these results are doubtful; see the notes after them."], "sort": "condensation of its O–H with the face's O–H group", "lengths_at_its_top_Å": {"O–H, parting": 1.02, "O–H, forming": 1.53, "Cu–O, forming": 2.27}, "reaction_energy_with_the_by_product_in_the_gas_eV": {"r²SCAN+rVV10": -0.18, "rev-vdW-DF2": -0.14, "optB88-vdW": -0.21, "HSE06-D3(BJ)": -0.19, "spread": "0.07 eV (39%)"}, "desorption_barrier_of_the_by_product_eV": {"r²SCAN+rVV10": 0.53, "rev-vdW-DF2": 0.38, "optB88-vdW": 0.42, "HSE06-D3(BJ)": 0.38, "spread": "0.15 eV (28%)"}, "vibrations": "calculated", "log10_prefactor_per_second_at_250_C": 12.1, "notes_on_the_results": {"doubts": ["Its top is that of an earlier step, on the one way that DFT traced back from its path's start, and another way might be lower."]}}, "other_reactions": [{"equation": "EtOH → OEt* + H*, by O–H scission", "doubts": ["Some of these results are doubtful; see the notes after them."], "notes_on_the_results": {"doubts": ["At 250 °C its product mostly falls back.", "Its reaction energy is that of a lower form of the product, to which no way was calculated."]}}]}, "SiO₂": {"cell": "1.45 nm², 101 atoms before the gas, 1×1 k-points and 540 eV", "whole_molecule": {"held_by": "1 hydrogen bond between its O and the face's H and 1 hydrogen bond between its H and the face's O", "shortest_distances_Å": {"its O to the face's H": 1.59, "its H to the face's O": 1.91}, "bader_charge_of_the_bound_molecule_e": 0.04, "binding_energy_eV": {"r²SCAN+rVV10": -1.0, "rev-vdW-DF2": -0.98, "optB88-vdW": -1.11, "HSE06-D3(BJ)": -1.01, "ωB97M-V": -0.96, "spread": "0.15 eV (15%)"}, "vibrations": "calculated", "desorption": {"log10_prefactor_per_second_at_250_C": 17.0, "log10_rate_constant_per_second": {"r²SCAN+rVV10": [6.3, 8.3, 9.7], "rev-vdW-DF2": [6.5, 8.5, 9.9], "optB88-vdW": [5.0, 7.3, 8.8], "HSE06-D3(BJ)": [6.1, 8.2, 9.6], "ωB97M-V": [6.7, 8.7, 10.0], "spread": [1.7, 1.4, 1.2]}}}, "fastest_reaction_by_r²SCAN+rVV10_at_250_C": {"equation": "OH* + EtOH → OEt* + H₂O", "doubts": ["Some of these results are doubtful; see the notes after them."], "sort": "condensation of its O–H with the face's O–H group", "lengths_at_its_top_Å": {"O–H, parting": 1.16, "Si–O, forming": 1.79, "H–O, forming": 1.18}, "reaction_energy_with_the_by_product_in_the_gas_eV": {"r²SCAN+rVV10": -0.16, "rev-vdW-DF2": -0.16, "optB88-vdW": -0.21, "HSE06-D3(BJ)": -0.16, "ωB97M-V": -0.19, "spread": "0.05 eV (31%)"}, "desorption_barrier_of_the_by_product_eV": "The products lie under 0.1 eV higher apart than where the path ended, which may be a strained state.", "vibrations": "calculated", "log10_prefactor_per_second_at_250_C": 11.5, "notes_on_the_results": {"doubts": ["A stretch of its way has no located saddle, and a higher one may lie there.", "One of its bonds parts where no saddle was located, so its saddle is that of another stage."]}}, "other_reactions": [{"equation": "EtOH → OEt* + H*, by O–H scission, opening one of the face's Si–O bonds", "notes_on_the_results": {"doubts": ["At 250 °C its product mostly falls back.", "A path with a saddle 0.37 eV lower was passed over, for its poorer product or its other stages."]}}]}}, "inhibitor_layers": {"oxidised Cu": {"form": "a layer of C₂H₅O from EtOH, held by O–Cu bonds, in place of some of the face's OH (EtOH + OH* → C₂H₅O* + H₂O)", "molecules_in_the_cell": 8, "molecules_per_nm2": 5.6, "height_Å": 2.8, "bonds_to_the_face": {"O–Cu": {"for_each_molecule": 2.0, "mean_Å": 1.85}}, "share_of_the_face_hidden_from_above": 0.93, "widest_opening_from_above_Å": 0.6, "widest_opening_with_one_missing_Å": 3.1, "energy_of_adding_the_first_eV": {"r²SCAN+rVV10": -0.18, "rev-vdW-DF2": -0.14, "optB88-vdW": -0.21, "HSE06-D3(BJ)": -0.2, "spread": "0.07 eV (39%)"}, "loss_by_heat": {"equation": "C₂H₅O* → C₂H₄ + OH*", "reaction_energy_with_the_by_product_in_the_gas_eV": {"r²SCAN+rVV10": 0.98, "rev-vdW-DF2": 0.85, "optB88-vdW": 0.93, "HSE06-D3(BJ)": 0.98, "spread": "0.13 eV (13%)"}, "vibrations": "calculated", "log10_rate_per_molecule_per_second": {"r²SCAN+rVV10": [-13.5, -8.3, -4.8], "rev-vdW-DF2": [-13.7, -8.5, -5.0], "optB88-vdW": [-14.4, -9.0, -5.4], "HSE06-D3(BJ)": [-21.6, -14.9, -10.3], "spread": [8.1, 6.6, 5.5]}}, "loss_by_H₂": {"equation": "C₂H₅O* + H₂ → EtOH + H*", "reaction_energy_with_the_by_product_in_the_gas_eV": {"r²SCAN+rVV10": 0.32, "rev-vdW-DF2": 0.25, "optB88-vdW": 0.46, "HSE06-D3(BJ)": 0.2, "spread": "0.26 eV (81%)"}, "vibrations": "calculated", "log10_rate_per_molecule_per_second": {"r²SCAN+rVV10": [-9.5, -7.0, -5.3], "rev-vdW-DF2": [-10.6, -7.9, -6.0], "optB88-vdW": [-11.2, -8.3, -6.4], "HSE06-D3(BJ)": [-10.3, -7.6, -5.8], "spread": [1.7, 1.3, 1.1]}}}, "SiO₂": {"form": "a layer of C₂H₅O from EtOH, held by O–Si bonds, in place of some of the face's OH (EtOH + OH* → C₂H₅O* + H₂O)", "molecules_in_the_cell": 5, "molecules_per_nm2": 3.4, "height_Å": 2.1, "bonds_to_the_face": {"O–Si": {"for_each_molecule": 1.0, "mean_Å": 1.61}}, "hydrogen_bonds": {"the face's O–H to its O": {"for_each_molecule": 0.2, "mean_Å": 2.04}}, "share_of_the_face_hidden_from_above": 0.62, "widest_opening_from_above_Å": 4.2, "widest_opening_with_one_missing_Å": 4.8, "face's_protons_left_in_the_cell": {"O–H": 1}, "energy_of_adding_the_first_eV": {"r²SCAN+rVV10": -0.2, "rev-vdW-DF2": -0.21, "optB88-vdW": -0.29, "HSE06-D3(BJ)": -0.23, "ωB97M-V": -0.24, "spread": "0.09 eV (45%)"}, "loss_by_heat": {"equation": "C₂H₅O* + H* → EtOH", "doubts": ["Some of these results are doubtful; see the notes after them."], "reaction_energy_with_the_by_product_in_the_gas_eV": {"r²SCAN+rVV10": 2.22, "rev-vdW-DF2": 2.04, "optB88-vdW": 2.22, "HSE06-D3(BJ)": 2.13, "ωB97M-V": 2.23, "spread": "0.19 eV (9%)"}, "vibrations": "calculated", "log10_rate_per_molecule_per_second": {"r²SCAN+rVV10": [-8.2, -3.4, -0.4], "rev-vdW-DF2": [-6.0, -1.8, 0.8], "optB88-vdW": [-8.2, -3.4, -0.2], "HSE06-D3(BJ)": [-7.1, -2.7, 0.0], "ωB97M-V": [-8.3, -3.6, -0.7], "spread": [2.3, 1.8, 1.5]}, "notes_on_the_results": {"doubts": ["Another proposed path, which might be lower, came to nothing in DFT.", "The step C₂H₅O* + H* → EtOH uses up a cell's 1 remaining acidic H, so by itself it can take at most 1 of its 5 molecules, and only thins the layer."]}}, "loss_by_H₂": {"equation": "C₂H₅O* + H₂ → EtOH + H*", "doubts": ["Some of these results are doubtful; see the notes after them."], "reaction_energy_with_the_by_product_in_the_gas_eV": {"r²SCAN+rVV10": 1.33, "rev-vdW-DF2": 1.22, "optB88-vdW": 1.37, "HSE06-D3(BJ)": 1.21, "ωB97M-V": 1.31, "spread": "0.16 eV (12%)"}, "vibrations": "calculated", "log10_rate_per_molecule_per_second": {"r²SCAN+rVV10": [-22.4, -17.4, -14.0], "rev-vdW-DF2": [-21.8, -16.9, -13.6], "optB88-vdW": [-22.5, -17.4, -14.0], "HSE06-D3(BJ)": [-22.2, -17.2, -13.8], "ωB97M-V": [-23.6, -18.4, -14.8], "spread": [1.8, 1.5, 1.2]}, "notes_on_the_results": {"doubts": ["One of its bonds parts where no saddle was located, so its saddle is that of another stage."]}}, "notes_on_the_results": {"doubts": ["By r²SCAN+rVV10 this form wouldn't be taken up in 100 s at 100 Pa and then stay for a second, between 100 and 300 °C, so the layer may not form."]}}}, "precursor_on_a_full_layer": {"oxidised Cu": {"cell": "1.43 nm², with 168 atoms in the slab and its layer, 1×1 k-points and a cutoff of 540 eV", "not_searched": ["The layer leaves no site for loss of its CO to the gas.", "The layer leaves no site for addition of the face's O–H to its tmm ligand and its Ru.", "The clean face's reaction Ru(tmm)(CO)₃ → C₇H₅O₃Ru* + H*, by C–H scission wasn't searched here."], "whole_molecule": {"held_by": "no bond or hydrogen bond, going by distances", "shortest_distances_Å": {"its H to an inhibitor's C": 2.72}, "height_of_its_Ru_above_the_undisturbed_layer's_highest_heavy_atom_Å": 3.9, "bader_charge_of_the_bound_molecule_e": -0.01, "binding_energy_eV": {"r²SCAN+rVV10": -0.4, "rev-vdW-DF2": -0.34, "optB88-vdW": -0.52, "HSE06-D3(BJ)": -0.43, "spread": "0.18 eV (45%)"}, "vibrations": "estimated", "desorption": {"log10_rate_constant_per_second": {"r²SCAN+rVV10": ["at once", "at once", "at once"], "rev-vdW-DF2": ["at once", "at once", "at once"], "optB88-vdW": [12.7, "at once", "at once"], "HSE06-D3(BJ)": ["at once", "at once", "at once"]}}}}, "SiO₂": "It wasn't calculated, since this layer isn't shown to stay at any of these temperatures, by any of the methods."}, "precursor_on_a_layer_with_one_molecule_missing": {"oxidised Cu": {"cell": "1.43 nm², with 162 atoms in the slab and its layer, 1×1 k-points and a cutoff of 540 eV", "doubts": ["Some of these results are doubtful; see the notes after them."], "not_searched": ["The clean face's reaction Ru(tmm)(CO)₃ → C₇H₅O₃Ru* + H*, by C–H scission wasn't searched here."], "whole_molecule": {"held_by": "no bond or hydrogen bond, going by distances", "shortest_distances_Å": {"its H to the face's O": 2.44}, "height_of_its_Ru_above_the_undisturbed_layer's_highest_heavy_atom_Å": 2.8, "bader_charge_of_the_bound_molecule_e": -0.01, "binding_energy_eV": {"r²SCAN+rVV10": -0.64, "rev-vdW-DF2": -0.55, "optB88-vdW": -0.79, "HSE06-D3(BJ)": -0.68, "spread": "0.24 eV (38%)"}, "vibrations": "estimated", "desorption": {"log10_prefactor_per_second_at_250_C": 17.6, "log10_rate_constant_per_second": {"r²SCAN+rVV10": [11.2, 12.5, "at once"], "rev-vdW-DF2": [12.3, "at once", "at once"], "optB88-vdW": [9.5, 11.1, 12.1], "HSE06-D3(BJ)": [10.8, 12.1, 13.0], "spread": [2.8, null, null]}}}, "fastest_reaction_by_r²SCAN+rVV10_at_250_C": {"equation": "Ru(tmm)(CO)₃ → Ru(tmm)(CO)₂* + CO", "doubts": ["Some of these results are doubtful; see the notes after them."], "sort": "loss of its CO to the gas", "lengths_at_its_top_Å": {"Ru–C, parting": 2.68, "Ru–O, forming": 3.11}, "reaction_energy_with_the_by_product_in_the_gas_eV": {"r²SCAN+rVV10": 1.9, "rev-vdW-DF2": 2.04, "optB88-vdW": 1.75, "HSE06-D3(BJ)": 2.25, "spread": "0.50 eV (26%)"}, "desorption_barrier_of_the_by_product_eV": {"r²SCAN+rVV10": 1.41, "rev-vdW-DF2": 1.15, "optB88-vdW": 1.14, "HSE06-D3(BJ)": 1.06, "spread": "0.35 eV (25%)"}, "vibrations": "estimated", "log10_prefactor_per_second_at_250_C": 11.9, "notes_on_the_results": {"doubts": ["Other bonds changed too, or an inhibitor was pushed up, and the energies include that."]}}, "other_reactions": [{"equation": "O–H* + Ru(tmm)(CO)₃ → O–Ru(CO)₃(tmm·H)*", "notes_on_the_results": {"doubts": ["At 250 °C its product mostly falls back."]}}, {"equation": "[C₂H₅O]* + Ru(tmm)(CO)₃ → [C₂H₅O]Ru(tmm)(CO)₂* + CO, where the inhibitor's group is in square brackets", "doubts": ["Its way in between the inhibitors wasn't followed all the way from the gas, and may have a higher point.", "Some of these results are doubtful; see the notes after them."], "r²SCAN+rVV10": {"reaction_energy_with_the_by_product_in_the_gas_eV": 2.88}, "notes_on_the_results": {"doubts": ["Its saddle wasn't followed down to the reactants and the products.", "The search drew one of the face's own Cu atoms 2.1 Å up, and the energies include that. No barrier to that was calculated.", "The search drew one of the face's own Cu atoms 2.7 Å up in the products, and the energies include that. No barrier to that was calculated.", "Other bonds changed too, or an inhibitor was pushed up, and the energies include that."]}}], "notes_on_the_results": {"doubts": ["D3's coefficients for Ru switch near these structures, by a step of about 0.14 eV for each such atom, so HSE06-D3(BJ)'s values are less sure."]}}, "SiO₂": "It wasn't calculated, since this layer isn't shown to stay at any of these temperatures, by any of the methods."}, "comparison": {"about": "These are calculated steps on ideal slabs, and no forecast of whether or where a film grows, even where the methods agree. A rule that we built on such steps called 22 of 50 published cases of selective deposition rightly (44%), where always saying “no selectivity” gets 25. What follows comes from the same states as the rates above. The precursor's uptake is how often an empty site gains it for at least a second. Where the bound molecule stays that long, every collision is assumed to count, less any that a calculated saddle before that state turns back. Otherwise it's the collisions times the chance of its likeliest reaction that leaves its central atom there. It has a range where a product can fall back or carry that atom off, or where the whole molecule, if it ignored its neighbours, would fill most sites but leaves within a second, as the further step that uses that state up takes a second or no time. Where r²SCAN+rVV10 has a by-product leave within that second, its calculated exit is the further step, and gives no range. By our own criterion the inhibitor stays where a lone molecule takes the layer's form within 100 s at 100 Pa, and then can't return to the gas within a second. A form that loses an H to a metal, or an acidic one to a bare metallic nitride's N or a metal's adsorbed O (whose hop to the metal is assumed), stays instead unless it's over 0.2 eV uphill in free energy, with that H adsorbed or gone as H₂ at 0.1 Pa, and always where we lack the H's energy. The layer is then taken to be complete, unless heat removes one of its molecules, or takes one over the top of a scission on a metal (other than a β hydrogen's), within a second, which may only thin it, and the precursor then has no rate. Nor has it where a form that wouldn't last crosses such a top, or loses one of two fragments other than H, sooner than it returns to the gas. Otherwise, where no form stays the surface is taken to be clean, though a few molecules may still break there, and where only another form does, whose layer wasn't calculated, the precursor has no rate. A layer is full by our own cut-off on what a further molecule gains, and a missing molecule's site is as it was before the inhibitor came. Further bonds, cross-links and reactions of a molecule's leftover ligands are left out, and only a few sorts of loss were searched. A form that has given off a by-product is assumed not to return, though on a hydroxylated oxide it might, by taking a neighbouring OH's proton.", "the_inhibitor's_fate": {"oxidised Cu": {"r²SCAN+rVV10": ["stays", "stays", "stays"], "rev-vdW-DF2": ["stays", "stays", "stays"], "optB88-vdW": ["stays", "stays", "stays"], "HSE06-D3(BJ)": ["stays", "stays", "stays"]}, "SiO₂": {"r²SCAN+rVV10": ["reacts too slowly to stay", "reacts too slowly to stay", "reacts too slowly to stay"], "rev-vdW-DF2": ["reacts too slowly to stay", "reacts too slowly to stay", "reacts too slowly to stay"], "optB88-vdW": ["reacts too slowly to stay", "reacts too slowly to stay", "reacts too slowly to stay"], "HSE06-D3(BJ)": ["reacts too slowly to stay", "reacts too slowly to stay", "reacts too slowly to stay"], "ωB97M-V": ["reacts too slowly to stay", "reacts too slowly to stay", "reacts too slowly to stay"]}}, "log10_of_the_precursor's_uptake_on_oxidised Cu_over_that_on_SiO₂": {"without the inhibitor": {"rev-vdW-DF2": ["-7.8 to -1.7", "-6.5 to 0.5", "-5.8 to 2.7"], "optB88-vdW": ["-8.6 to -3.0", "-7.8 to -0.5", "-6.4 to 1.8"]}}, "at_250_C": {"the inhibitor": "By r²SCAN+rVV10, on oxidised Cu the inhibitor stays, and on SiO₂ it reacts too slowly to stay. On SiO₂ the inhibitor would react in about 10^2.5 s, so a longer dose or a slightly lower barrier would leave some of it.", "without the inhibitor": "By r²SCAN+rVV10, on oxidised Cu the precursor is taken up by reacting (Ru(tmm)(CO)₃ → Ru(tmm)(CO)₂* + CO), at about 10^-6 s⁻¹, or at about 10^-3 s⁻¹ if the product of another path (O–H* + Ru(tmm)(CO)₃ → O–Ru(CO)₃(tmm·H)*), which can fall back, is used up at once. On oxidised Cu that reaction may have an easier way than the one that is given, so the rate may be too low. On SiO₂ the precursor is taken up by reacting (O–H* + Ru(tmm)(CO)₃ → O–Ru(CO)₃(tmm·H)*), at about 10^-4 s⁻¹. Its calculated uptake is left undecided between the two by all 4 methods."}}}